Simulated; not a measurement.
{"title": "the first reaction of Cl₂ near the Ge–Si back bond of (*Ge)(*Si)(*SiCl)GeCl, on Si₀.₅Ge₀.₅(100)-(2×1), with one Cl on each dimer atom, at site 5", "sort": "an etchant's first reaction at a bond", "process": "chemical etching, by neutral molecules or atoms in a vacuum, with no ions, light or solvent", "equation": "the surface + Cl₂(g) → Cl (held as an anion, with a Bader charge of -0.5, near the surface but with no covalent bond to it) + Cl (on the site's own Ge54 and its neighbour Si55), with the surface's Ge54–Si55 parted", "notation": "A star marks an atom that is bound to the rest of the solid, a dot a dangling bond, and (g) one molecule or atom in the gas.", "surface": "Si₀.₅Ge₀.₅(100)-(2×1), with one Cl on each dimer atom.", "molecules": ["Cl₂, chlorine"], "method": {"slab": "The slab was cut from the bulk crystal, with 7 atomic layers and an H-capped back. The lowest 2 layers and their H are held. For this record DFT relaxed all but the 32 held atoms of the slab's 80 (Ge₂₈Si₂₈H₁₆Cl₈), in a periodic cell of 11.07 by 11.07 Å at 90° (1.22 nm²) that is 27.5 Å high. The cell's sides and the held atoms' places were set beforehand, with our DFT code, another plane-wave PAW code.", "dft": "Plane-wave PAW DFT in VASP 6.6.1, with a cutoff of 500 eV, a 2×2 mesh of k-points shifted from Γ by 0.5 and 0.5 of a step, Gaussian smearing of 0.01 eV and a dipole correction. Each gas is one molecule in a box, at the same cutoff. The PAW datasets are VASP's Cl_h, Ge_GW, Ge_d, H_GW and Si, whose projectors are applied in real space on slabs. Of an element's two, the one with the d shell as valence is for its atoms in the bonds that the search named, those that leave, those bound to N, O or F before the step, and a gas's. Structures were converged on r²SCAN+rVV10's own forces, to 0.03 eV/Å unless a doubt says otherwise, by our optimiser, in which a learned potential only chooses the next point. Each energy is then a single point from a fresh start, with its total moment held at a whole number. Where a closed shell on a slab had orbitals that polarise easily, or a narrow gap, a start with opposed moments was tried too, and a triplet if that won, if the gap was narrow or, in r²SCAN+rVV10, if one atom had filled and empty levels close together. A molecule with a small gap was tried at other total moments. Other methods began from r²SCAN+rVV10's moments, and on a slab kept an open shell's total. The lowest state is given, and that search can miss a lower one. The values in HSE06-D3(BJ), rev-vdW-DF2 and RPBE are such single points on r²SCAN+rVV10's structures, and not those methods' own minima or saddles. RPBE has no dispersion term, so can put a state that dispersion binds, as it does a large adsorbed molecule, far too high. Short launches in RPBE start each run, seed its spins, and print the charges of r²SCAN+rVV10's orbitals, which they then hold still. Their energies and forces, of which VASP can warn, aren't used. HSE06's exact exchange is on VASP's coarser grid (PRECFOCK = Fast), which by an estimate puts about 1% of such cases off by 0.02 to 0.05 eV, or over 10% of a small value.", "search": "Paths were searched with the potential PET-MAD (PET-MAD-S 1.6, learned from r²SCAN without spin), with D3(BJ) added. From 3 choices of reacting atoms it relaxed 107 poses with the bonds half made, tried to climb from 18 of them to saddles, and drove the bonds from 10 other starts, and found 11 paths, repeats included. The choices were of these sorts: end on; side on. One of the lowest paths was then tried in DFT. Each saddle has a negative curvature in DFT, and was followed down on both sides. A lower path, or another reaction altogether, may exist. Any barrier between the gas and the path's start wasn't searched for in DFT. Beside those counts, a second search from 40 new starts, with another learned potential, offered DFT no further path. Paths that begin after some other reaction were refused.", "clusters": "A value “on a cluster” is the slab's in HSE06-D3(BJ), plus the named method's less HSE06-D3(BJ)'s on H12Cl4Ge3Si6, which is cut from each structure around the reacting atoms, with H on its 12 cut bonds. A gas is its own cluster. Those runs are PySCF's, all-electron and scalar-relativistic (X2C), with density fitting and no counterpoise correction. The functionals are in x2c-TZVPPall with added diffuse functions, and the VV10 and rVV10 terms are evaluated on densities that were converged without them. Whatever the cluster leaves out, such as most of a molecule's binding by dispersion, stays the hybrid's. As a test of the cut, the change from r²SCAN+rVV10 to HSE06-D3(BJ) in the barrier differs by 0.02 eV between cluster and slab, or 4% of that value. In six steps of deposition, ωB97M-V's values on a cluster lay a mean 0.07 eV (6%) from its values on the whole slab in our DFT code, mostly binding more, and 0.19 eV (25%) for one adsorption.", "zero_point_terms": "They are harmonic, from the vibrations of 7 atoms at and around the reacting bonds, with all the others held. DFT's are from central differences of 0.03 Å, which soften the turning of an X–H, so that a free H₂'s or HF's reads up to about 200i cm⁻¹. "}, "known_errors": ["Where 17 saddles from the same search were set against experiments, mostly for small molecules on silicon and metals, r²SCAN+rVV10's energy from the gas was off by 0.38 eV on average (70% of their mean size), and too low in 16. Against seven measured activation energies of eliminations from silanes, halodisilanes and germanes in the gas, r²SCAN+rVV10 with zero-point terms was off by 0.18 eV on average (8%), and missed our mark on the changes between like reactions (0.28 eV off, or about 100% of their mean size). On those molecules ωB97M-V (7%) and CCSD(T) (5%) met our marks. The highest step of one atom's removal didn't predict the measured activation energies of eight whole etches of Si and SiO₂, and missed our mark. Three of those, all by halogens or their atoms, had a stage for which no path to a stable product was found, and the other five were off by 0.8 eV on average (about 80%). These checks, and any counts of repeated searches, are from calculations in our DFT code, another code. The quickest 26 of 28 steps that were searched afresh in both codes had the same sort of outcome, though in one a search found only a part of the path. Their r²SCAN+rVV10 barriers and other energies differed by a mean 0.018 eV (under 2%), and by at most 0.05 eV but for two reaction energies (0.13 and 0.28 eV), whose searches probably found different products. The other 2 weren't compared.", "In a random 44 steps with a whole barrier, a harder search from another seed moved that by a mean 0.04 eV (3%), and lowered no highest saddle by over 0.05 eV, but in two it found only a barrier 0.3 or 0.5 eV (5 or 48%) higher. Of eight with a partial or stray path, it lowered one by 1.05 eV (75% of those barriers' mean). Of 11 with no barrier, it gave a saddle in one. ", "Energies are electronic ones, extrapolated to no smearing, with no zero-point, thermal or entropy terms and no spin–orbit coupling. They hold for this slab and coverage, and the slab's size wasn't varied for this case.", "Only this bond was searched, so the etchant may react more easily at another. "], "doubts": ["The alloy is one random arrangement, with each layer half Ge and every dimer Si–Ge, whereas Ge gathers at a real face.", "Some of these results are doubtful; see the notes after them."], "reacting_bonds": {"mechanism_searched": "A search for the cleavage of just this bond found no path from the whole etchant and surface. So this one asked only for one Cl–Cl bond's parting beside it, and the equation tells what followed.", "how_the_search_began": "end on", "bonds_to_break": ["Cl81–Cl82"], "pairs_that_the_search_drew_together": ["Ge54–Cl81"]}, "outcome": "One saddle was found on the path.", "values": [{"quantity": "barrier", "definition": "The energy of the saddle less that of the path's start.", "eV": {"r²SCAN+rVV10": 0.54, "HSE06-D3(BJ)": 0.69, "rev-vdW-DF2": 0.43, "RPBE": 1.04, "ωB97M-V on a cluster": 0.9}, "agreement": "The slab's 3 methods with dispersion span 0.26 eV, or 48% of r²SCAN+rVV10's value.", "zero_point_term_to_add_eV": {"r²SCAN+rVV10": 0.0}}, {"quantity": "saddle's energy from the gas", "definition": "The energy of the saddle less that of the reactants apart. It's negative where the saddle lies below the gas's level.", "eV": {"r²SCAN+rVV10": 0.33, "HSE06-D3(BJ)": 0.49, "rev-vdW-DF2": 0.22, "RPBE": 1.15, "ωB97M-V on a cluster": 0.73}, "agreement": "The slab's 3 methods with dispersion agree on the sign, and span 0.27 eV, or 82% of r²SCAN+rVV10's value. RPBE, without dispersion, has the same sign as r²SCAN+rVV10.", "zero_point_term_to_add_eV": {"r²SCAN+rVV10": 0.01}}, {"quantity": "reverse barrier", "definition": "The energy of the saddle less that of the path's end.", "eV": {"r²SCAN+rVV10": 0.66, "HSE06-D3(BJ)": 0.54, "rev-vdW-DF2": 0.56, "RPBE": 0.44, "ωB97M-V on a cluster": 0.53}, "agreement": "The slab's 3 methods with dispersion span 0.12 eV, or 18% of r²SCAN+rVV10's value.", "zero_point_term_to_add_eV": {"r²SCAN+rVV10": -0.02}}, {"quantity": "largest rise", "definition": "Each method's own largest rise from one state to a later one, between the reactants and the products, among the states that it calculated. In r²SCAN+rVV10 it's from the path's start to the saddle.", "eV": {"r²SCAN+rVV10": 0.54, "HSE06-D3(BJ)": 0.69, "rev-vdW-DF2": 0.43, "RPBE": 1.15, "ωB97M-V on a cluster": 0.9}, "agreement": "The slab's 3 methods with dispersion span 0.26 eV, or 48% of r²SCAN+rVV10's value.", "zero_point_term_to_add_eV": {"r²SCAN+rVV10": 0.0}}, {"quantity": "adsorption energy", "definition": "The energy of the path's start less that of the reactants apart. It's negative where the gas binds, before it reacts. Only places near the reacting sites were searched.", "eV": {"r²SCAN+rVV10": -0.21, "HSE06-D3(BJ)": -0.21, "rev-vdW-DF2": -0.21, "RPBE": 0.11, "ωB97M-V on a cluster": -0.17}, "agreement": "The slab's 3 methods with dispersion agree on the sign, and span 0.00 eV, or 0% of r²SCAN+rVV10's value. RPBE, without dispersion, has the opposite sign to r²SCAN+rVV10.", "zero_point_term_to_add_eV": {"r²SCAN+rVV10": 0.01}}, {"quantity": "reaction energy", "definition": "The energy of the path's end less that of the reactants apart. It's negative where the step releases energy. The product is the minimum in which this path ends, and may not be the lowest.", "eV": {"r²SCAN+rVV10": -0.32, "HSE06-D3(BJ)": -0.05, "rev-vdW-DF2": -0.34, "RPBE": 0.71, "ωB97M-V on a cluster": 0.2}, "agreement": "The slab's 3 methods with dispersion agree on the sign, and span 0.29 eV, or 91% of r²SCAN+rVV10's value. RPBE, without dispersion, has the opposite sign to r²SCAN+rVV10. ωB97M-V on a cluster has the opposite sign to r²SCAN+rVV10.", "zero_point_term_to_add_eV": {"r²SCAN+rVV10": 0.03}}], "rate_constants": {"about": "log₁₀ of rates in s⁻¹ over one saddle at one site, by harmonic transition-state theory. Each takes its method's energies, and r²SCAN+rVV10's quantum vibrations of the atoms that the zero-point terms cover, with those under 50 cm⁻¹ raised to that. The spread is that of the methods with dispersion. It isn't the whole error, since tunnelling, other paths, anharmonic motion and the other atoms' entropy are left out. None is given where a barrier is too low for the theory, or from a molecule that the method binds by under 3kT. They haven't been checked against measurements, and aren't rates of growth or etching.", "tables": [{"of": "From the gas over the saddle. It's for a free site and an ideal gas at 1 Torr, and holds while adsorbed molecules mostly desorb again. None is given where they would mostly fill the site.", "rates": [{"celsius": 25, "log10_per_second": {"r²SCAN+rVV10": -4.1, "HSE06-D3(BJ)": -6.7, "rev-vdW-DF2": -2.1, "RPBE": -17.9, "ωB97M-V on a cluster": -10.8}, "spread_in_decades": 8.7}, {"celsius": 250, "log10_per_second": {"r²SCAN+rVV10": -1.4, "HSE06-D3(BJ)": -2.9, "rev-vdW-DF2": -0.3, "RPBE": -9.2, "ωB97M-V on a cluster": -5.2}, "spread_in_decades": 4.9}, {"celsius": 600, "log10_per_second": {"r²SCAN+rVV10": 0.2, "HSE06-D3(BJ)": -0.7, "rev-vdW-DF2": 0.9, "RPBE": -4.5, "ωB97M-V on a cluster": -2.0}, "spread_in_decades": 2.9}]}, {"of": "From the path's start over the saddle. The molecule can desorb instead, so this doesn't rank gases by how readily they react.", "rates": [{"celsius": 25, "log10_per_second": {"r²SCAN+rVV10": 2.6, "HSE06-D3(BJ)": 0.0, "rev-vdW-DF2": 4.5, "RPBE": null, "ωB97M-V on a cluster": -3.5}, "spread_in_decades": 8.0}, {"celsius": 250, "log10_per_second": {"r²SCAN+rVV10": 6.5, "HSE06-D3(BJ)": 5.0, "rev-vdW-DF2": 7.6, "RPBE": null, "ωB97M-V on a cluster": 3.0}, "spread_in_decades": 4.6}]}, {"of": "Backwards from the path's end over the saddle.", "rates": [{"celsius": 25, "log10_per_second": {"r²SCAN+rVV10": 1.7, "HSE06-D3(BJ)": 3.7, "rev-vdW-DF2": 3.3, "RPBE": 5.3, "ωB97M-V on a cluster": 3.8}, "spread_in_decades": 2.1}, {"celsius": 250, "log10_per_second": {"r²SCAN+rVV10": 6.4, "HSE06-D3(BJ)": 7.6, "rev-vdW-DF2": 7.3, "RPBE": 8.5, "ωB97M-V on a cluster": 7.6}, "spread_in_decades": 1.2}, {"celsius": 600, "log10_per_second": {"r²SCAN+rVV10": 8.9, "HSE06-D3(BJ)": 9.6, "rev-vdW-DF2": 9.5, "RPBE": 10.2, "ωB97M-V on a cluster": 9.7}, "spread_in_decades": 0.8}]}]}, "states": {"about": "All of these are r²SCAN+rVV10's, unless a key names another method. An atom's number is its place in the cell, and a bonded neighbour is any atom within about 1.3 times the sum of the covalent radii, which at a saddle can be a mere contact. Energies count from the surface before the step, with any arriving gas far away. An imaginary wavenumber is from DFT's curvature along a direction that the optimiser's model gave, so its size is roughly a lower limit. A slab's gap and edges are those of the whole thin slab at its k-points, surface states and underside included, so they aren't the material's own. Those points omit Γ, so they can overstate even the slab's gap, and serve only to compare states. Where a molecule has no bound empty level, its LUMO is a state of its box. The dipole is the whole cell's, and is positive where its positive end is on top. Bader's charges are left out where their basins were doubtful, and on a slab with covalent bonds between like atoms, where their signs can mislead. Hirshfeld's are on another scale, and are usually several times smaller. ", "in_order": [{"state": "the surface before the step", "is": "a minimum", "bonded_neighbours_Å": {"Ge54": "Cl78 2.16, Si43 2.41, Si55 2.47, Ge46 2.44"}, "hirshfeld_charges_e": {"Ge54": 0.1}, "gap_eV": {"r²SCAN+rVV10": 1.48, "HSE06-D3(BJ)": 1.89}, "band_edges_from_the_vacuum_eV": {"r²SCAN+rVV10": {"highest_filled": -6.3, "lowest_empty": -4.82}, "HSE06-D3(BJ)": {"highest_filled": -6.56, "lowest_empty": -4.67}}, "dipole_e_Å": -0.9}, {"state": "the arriving gas", "is": "a molecule of Cl₂", "lengths_Å": {"Cl81–Cl82": 1.99}, "bonded_neighbours_Å": {"Cl81": "Cl82 1.99", "Cl82": "Cl81 1.99"}, "hirshfeld_charges_e": {"Cl81": 0.0, "Cl82": 0.0}, "homo_lumo_gap_eV": {"r²SCAN+rVV10": 3.5, "HSE06-D3(BJ)": 4.8}}, {"state": "the path's start", "is": "a minimum", "energy_eV": -0.21, "lengths_Å": {"Cl81–Cl82": 2.0, "Ge54–Cl81": 4.47}, "bonded_neighbours_Å": {"Ge54": "Cl78 2.18, Si43 2.41, Si55 2.48, Ge46 2.44", "Cl81": "Cl82 2.00", "Cl82": "Cl81 2.00"}, "hirshfeld_charges_e": {"Ge54": 0.1, "Cl81": -0.01, "Cl82": -0.02}, "gap_eV": {"r²SCAN+rVV10": 1.48, "HSE06-D3(BJ)": 1.89}, "dipole_e_Å": -0.96}, {"state": "the saddle", "is": "a saddle", "energy_eV": 0.33, "lengths_Å": {"Cl81–Cl82": 2.1, "Ge54–Cl81": 2.8}, "bonded_neighbours_Å": {"Ge54": "Cl78 2.18, Si43 2.41, Si55 2.73, Ge46 2.45", "Cl81": "Cl82 2.10", "Cl82": "Cl81 2.10"}, "hirshfeld_charges_e": {"Ge54": 0.12, "Cl81": 0.03, "Cl82": -0.06}, "gap_eV": {"r²SCAN+rVV10": 1.21, "HSE06-D3(BJ)": 1.71}, "dipole_e_Å": -0.94}, {"state": "the path's end", "is": "a minimum", "energy_eV": -0.32, "lengths_Å": {"Cl81–Cl82": 2.56, "Ge54–Cl81": 2.44}, "bonded_neighbours_Å": {"Ge54": "Cl78 2.15, Cl81 2.44, Si43 2.38, Ge46 2.42", "Cl81": "Si55 2.17, Ge54 2.44", "Cl82": "none"}, "hirshfeld_charges_e": {"Ge54": 0.14, "Cl81": 0.09, "Cl82": -0.39}, "gap_eV": {"r²SCAN+rVV10": 1.19, "HSE06-D3(BJ)": 1.53}, "dipole_e_Å": -1.53, "other_bonds_since_the_reactants": "Si55–Cl81 formed, and Ge54–Si55 parted"}]}, "structures": {"about": "Positions in Å of the reacting groups and the atoms that hold them, with the vacuum along +z. The minima and saddles are r²SCAN+rVV10's. The slab is periodic in its plane, so two bonded atoms may be printed a cell apart.", "the path's start": "Si43 4.10 9.77 13.86; Ge46 1.29 6.96 13.93; Ge54 2.24 8.89 15.11; Si55 0.47 10.62 15.09; Cl78 2.81 8.39 17.15; Cl81 0.48 8.42 19.19; Cl82 -1.07 8.45 20.45", "the saddle": "Si43 4.10 9.82 13.81; Ge46 1.28 6.96 13.95; Ge54 2.35 8.82 15.14; Si55 0.38 10.71 15.14; Cl78 3.58 8.02 16.74; Cl81 0.49 8.95 17.23; Cl82 -0.17 8.40 19.15", "the path's end": "Si43 4.16 9.80 13.79; Ge46 1.25 6.92 13.86; Ge54 2.55 8.58 15.04; Si55 0.11 10.98 15.09; Cl78 3.56 7.60 16.66; Cl81 1.21 9.89 16.61; Cl82 0.19 10.74 18.80"}, "notes_on_the_results": {"doubts": ["By the path's end, Ge54–Si55 parted too. The search didn't ask for that, and the energies include it."]}, "run_times": ["search for the step's paths with the learned potential PET-MAD and D3(BJ), 2 runs (82 atoms): 1,559 to 5,456 s each on 16 vCPUs (AMD EPYC).", "starts for a second search with the learned potential PET-MAD and D3(BJ), 2 runs (82 atoms): 156 to 221 s each on 8 vCPUs (AMD EPYC, Intel Xeon).", "searches for saddles and their ends with a learned potential, and not DFT, 2 runs (82 atoms): 33 to 224 s each on one shared H100.", "search for the lowest product with the learned potential PET-MAD and D3(BJ) (82 atoms): 118 s on 16 vCPUs (Intel Xeon).", "single points of a molecule or a capped cluster in HSE06-D3(BJ), ωB97M-V, r²SCAN+rVV10, in a triple-zeta basis, in PySCF, 4 runs (23 to 25 atoms): 306 to 464 s each on 16 vCPUs (AMD EPYC, Intel Xeon).", "single points of a molecule or a capped cluster in HSE06-D3(BJ), ωB97M-V, r²SCAN+rVV10, in a triple-zeta basis, in PySCF (2 atoms): 11 s on 8 vCPUs (Intel Xeon).", "search for open lines to the bond with the learned potential PET-MAD and D3(BJ) (82 atoms): 331 s on 16 vCPUs (Intel Xeon).", "search for an intact product with the learned potential PET-MAD and D3(BJ) (82 atoms): 258 s on 16 vCPUs (Intel Xeon)."]}